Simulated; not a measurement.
{"formula": "LuNi2B2C", "space_group": "I4/mmm", "property": "the elastic constants, and the bulk, shear and Young's moduli", "method": {"name": "small strains, starting from the crystal as relaxed in LDA", "program": "our DFT code", "run_in": "LDA", "as_run": ["Our DFT code strained the relaxed crystal, in LDA."], "in_general": "The cell is strained slightly along each independent direction, its atoms are relaxed, and the elastic constants are read from the stresses, in the ground state's own method and magnetic order. The moduli are Hill's means for a dense polycrystal at 0 K. They say how a perfect crystal gives at first, and nothing of when it yields or breaks. Our DFT code, VASP or ABINIT gives the forces and stresses, and our own scripts fit the constants to them. Outside our DFT code they also relax the atoms, and they correct VASP's stress for its cutoff."}, "notes": ["Our DFT code strained the relaxed crystal, in LDA."], "values": {"bulk_modulus_in_GPa": 223, "shear_modulus_in_GPa": 83, "Young's_modulus_in_GPa": 221}, "structure": {"cell": {"a": 3.395, "c": 10.367}, "sites": [["Lu", "2a", 0, 0, 0], ["Ni", "4d", 0, 0.5, 0.25], ["B", "4e", 0, 0, 0.3574], ["C", "2b", 0, 0, 0.5]], "relaxed_in": "LDA", "starting_structure": "a calculated one from the Materials Project"}, "notes_on_the_results": {"notes": ["Elastic constants in GPa (atoms relaxed under strains of about 2%, x along a and y in the plane of a and b): C₁₁ = 317, C₁₂ = 192, C₁₃ = 161, C₃₃ = 347, C₄₄ = 61.7, C₆₆ = 164.", "A polycrystal, by Hill's mean: bulk modulus 223 GPa, shear modulus 82.7 GPa, Young's modulus 221 GPa, Poisson's ratio 0.33."]}, "run_times": {"this_calculation": ["Our DFT code, LDA relaxation in a fixed cell for the elastic constants, 4 runs (6 atoms, 20×20×20 k-mesh): from 38 s to 88 s (both of those: 5 steps) on 16 vCPUs, summing to 4.3 min."]}}